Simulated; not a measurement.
{"material": "amorphous As₁₁Ge₁₁Se₆₂Te₁₆", "family": "infrared chalcogenide glasses", "design": {"base": "Se", "second": "Te", "second_percent": 16, "third": "Ge", "third_percent": 11, "fourth": "As", "fourth_percent": 11}, "nominal_atomic_percent": {"As": 11.0, "Ge": 11.0, "Se": 62.0, "Te": 16.0}, "method": "One cell of this glass, which learned potentials quenched from the melt and DFT then relaxed. One cell's values scatter about the glass's. The melts were cooled under a load, which was chosen to bring six trial glasses near their measured densities. So fast a quench leaves more disorder than a real glass has, and the composition may really crystallise or unmix. VASP then calculated the cells in r²SCAN+rVV10 at one k-point, without spin. A cell counts as relaxed if no force is over 0.15 eV/Å. A learned potential proposes how the ions follow a strain or a field, and directions in which it slides are pinned. That can leave one cell's modulus a fifth too high. The moduli are Voigt's averages, an upper bound. Neighbours are counted within 0.4 Å of the sum of their covalent radii but not across four-membered rings, and their means are over the atoms. The mean bond length averages each kind of bond's median. The formation energy is from the elements' crystals and molecules, whose runs had their own cutoff and k-meshes, with no correction. The electrons' responses are plain r²SCAN's. The spectrum is of independent electrons on a finer mesh, with the empty bands raised by HSE06's shift. Tauc's line is fitted where α is 100,000 to 400,000 per cm. The index is at 1550 nm, from that spectrum alone. The index leaves out the defects' absorption, below the Tauc gap or under 0.25 eV in r²SCAN. A nearly gapless cell's index can be a fifth from the others'.", "check_against_measurements": {"summary": "Against measurements on chalcogenide films and glasses, this method's mean error, and its root-mean-square error in a change, were: density 3% low and 4% (32 cases, and 1 with no value); Young's modulus 14% low and 20% (32 cases); index 7% high and 11% (18 cases); dielectric constant κ 4% high and 24% (8 cases, and 2 with no value); Tauc gap 22% low and 29% (27 cases). Over amorphous materials of all sorts, they were 1% high and 2% for 50 bond lengths, and 1% high and 13% for 53 coordination numbers. Between like materials the Tauc gap did no better than predicting no change. There were too few cases to judge dielectric constant κ. No formation energy or thermal conductivity was compared.", "properties": {"density": {"bar": "met", "least_change_taken_as_resolved": "10%"}, "Young's modulus": {"bar": "missed, with an error in a change of 20%, against a bar of 13% and 44% for predicting no change", "least_change_taken_as_resolved": "22%"}, "refractive index": {"bar": "missed, with an error in a change of 11%, against a bar of 3.5% and 22% for predicting no change", "least_change_taken_as_resolved": "13%"}, "mean bond length": {"bar": "missed, with an error in a change of 2.7% among films, against a bar of 2% and 22% for predicting no change", "least_change_taken_as_resolved": "4%"}, "mean coordination number": {"bar": "missed, with an error in a change of 13% (15% among films), against a bar of 10% and 69% for predicting no change", "least_change_taken_as_resolved": "17%"}}, "failed": {"Tauc gap, between like materials": "an error in a change of 29%, against a bar of 9% and 24% for predicting no change"}}, "atoms_in_the_cell": {"As": 10, "Ge": 11, "Se": 61, "Te": 16}, "density_g_per_cm3": 4.582, "youngs_modulus_gpa": 14.288, "mean_coordination": 2.347, "mean_bond_length_angstrom": 2.448, "formation_energy_ev_per_atom": -0.052, "static_dielectric_constant": 12.924, "refractive_index": 2.907, "tauc_gap_ev": 1.378, "bulk_modulus_gpa": 12.742, "shear_modulus_gpa": 5.441, "electronic_dielectric_constant": 8.147, "hse06_gap_between_levels_at_gamma_ev": 1.083, "failures": [], "structure_from_the_learned_potential": {"cubic_cell_side_angstrom": 14.54, "positions_angstrom": {"As": [[7.372, 1.301, 10.274], [4.74, 3.523, 1.535], [9.93, 14.038, 9.586], [13.125, 14.353, 3.266], [0.393, 6.397, 9.977], [3.947, 6.321, 14.119], [14.406, 3.457, 11.86], [5.222, 8.765, 8.129], [13.58, 0.358, 9.856], [14.116, 10.14, 7.654]], "Ge": [[4.028, 9.222, 0.809], [2.765, 4.581, 8.476], [0.603, 13.348, 7.189], [7.572, 14.407, 7.124], [7.943, 7.613, 4.446], [11.206, 3.234, 3.165], [10.101, 14.349, 2.604], [7.079, 2.356, 13.586], [8.687, 8.569, 12.34], [8.859, 4.882, 5.496], [8.517, 5.525, 12.349]], "Se": [[9.185, 9.777, 10.389], [14.336, 8.004, 6.493], [4.96, 3.024, 3.875], [3.408, 13.604, 2.686], [2.463, 2.829, 1.046], [8.574, 9.891, 14.297], [3.012, 13.093, 6.849], [2.074, 9.679, 2.088], [8.16, 4.299, 14.38], [3.379, 8.478, 13.16], [6.618, 11.037, 13.575], [9.218, 2.024, 2.685], [5.942, 2.887, 11.565], [3.606, 14.292, 12.872], [5.249, 7.262, 1.38], [6.201, 10.007, 6.289], [3.569, 11.906, 9.84], [9.174, 1.634, 6.956], [10.341, 6.94, 12.89], [13.35, 2.232, 3.253], [8.988, 4.186, 10.408], [8.301, 12.935, 2.003], [11.767, 9.696, 7.913], [14.304, 0.843, 6.547], [11.862, 0.043, 8.206], [11.409, 8.634, 4.499], [0.985, 4.539, 6.82], [7.077, 13.99, 11.793], [2.675, 2.427, 9.557], [1.701, 4.753, 2.174], [1.963, 0.437, 3.961], [6.353, 13.855, 5.184], [5.38, 11.177, 1.017], [12.878, 8.318, 1.015], [5.767, 8.559, 4.475], [5.817, 0.494, 8.639], [11.321, 4.27, 10.452], [7.903, 5.49, 3.403], [11.431, 4.974, 1.546], [1.283, 0.131, 13.356], [13.663, 3.67, 7.918], [2.934, 9.528, 7.885], [11.196, 13.832, 4.62], [8.72, 7.004, 6.595], [0.112, 8.736, 10.38], [14.246, 5.837, 12.198], [9.359, 9.21, 3.362], [11.124, 4.249, 5.323], [5.796, 1.486, 0.856], [1.701, 6.385, 0.494], [8.612, 0.539, 13.206], [4.702, 5.115, 7.147], [2.872, 6.317, 10.081], [0.248, 12.796, 9.506], [11.933, 14.037, 1.165], [13.908, 2.748, 14.101], [7.559, 3.347, 6.784], [6.814, 7.124, 11.942], [8.938, 12.622, 7.91], [13.974, 11.713, 5.85], [12.394, 14.411, 11.897]], "Te": [[3.597, 11.826, 12.408], [0.219, 10.792, 12.965], [0.792, 12.702, 0.338], [5.924, 10.917, 9.504], [11.956, 8.865, 10.342], [12.14, 5.766, 8.552], [11.42, 3.353, 14.142], [3.068, 11.299, 3.833], [3.698, 5.128, 4.803], [2.221, 8.314, 5.725], [10.906, 12.342, 11.324], [3.387, 0.913, 5.998], [2.484, 3.047, 12.027], [13.09, 9.809, 3.069], [12.234, 10.047, 13.793], [7.895, 11.969, 4.31]]}}, "structure_relaxed_by_dft": {"cubic_cell_side_angstrom": 14.497, "positions_angstrom": {"As": [[7.472, 1.247, 10.248], [4.96, 3.514, 1.69], [10.131, 14.127, 9.383], [12.919, 14.014, 2.997], [0.388, 6.449, 9.788], [3.762, 6.2, 14.173], [0.044, 3.383, 11.733], [5.037, 8.908, 8.211], [13.893, 0.343, 10.044], [14.025, 10.05, 7.799]], "Ge": [[3.825, 9.114, 0.857], [2.912, 4.71, 8.452], [0.725, 13.096, 7.259], [7.654, 14.472, 7.005], [7.848, 7.645, 4.413], [11.243, 3.134, 3.115], [9.888, 14.258, 2.475], [7.179, 2.302, 13.569], [8.399, 8.471, 12.18], [8.991, 4.957, 5.403], [8.486, 5.42, 12.218]], "Se": [[8.911, 9.6, 10.167], [14.341, 7.986, 6.55], [5.096, 2.832, 4.004], [3.457, 13.335, 2.72], [2.702, 2.839, 1.115], [8.251, 9.756, 14.15], [3.112, 13.012, 6.727], [1.844, 9.537, 2.112], [8.22, 4.275, 14.319], [3.248, 8.345, 13.156], [6.276, 10.907, 13.432], [9.177, 2.036, 2.672], [6.04, 2.796, 11.535], [3.675, 14.088, 13.103], [5.049, 7.176, 1.494], [6.164, 9.985, 6.352], [3.766, 12.15, 9.819], [9.311, 1.648, 6.721], [10.181, 7.004, 12.809], [13.289, 1.929, 3.214], [9.276, 4.002, 10.472], [7.98, 12.972, 1.9], [11.645, 9.876, 7.949], [0.295, 0.889, 6.791], [12.239, 0.511, 8.323], [11.113, 8.999, 4.587], [1.109, 4.508, 6.797], [7.184, 13.863, 11.734], [2.861, 2.575, 9.566], [1.679, 4.596, 2.27], [1.848, 0.254, 3.577], [6.224, 14.003, 5.193], [5.172, 11.071, 1.0], [12.63, 8.38, 1.075], [5.647, 8.529, 4.545], [5.926, 0.615, 8.532], [11.548, 4.654, 10.735], [7.972, 5.54, 3.319], [11.55, 4.854, 1.484], [1.372, 0.166, 13.483], [13.706, 3.73, 7.965], [2.858, 9.972, 7.958], [10.998, 13.508, 4.422], [8.774, 7.065, 6.52], [14.384, 8.706, 10.379], [14.226, 5.765, 12.022], [9.109, 9.395, 3.323], [11.245, 4.244, 5.234], [5.818, 1.448, 0.837], [1.517, 6.238, 0.592], [8.694, 0.463, 13.178], [4.918, 5.119, 7.19], [2.909, 6.527, 9.965], [0.38, 12.628, 9.576], [11.672, 13.941, 0.948], [13.927, 2.663, 13.961], [7.784, 3.448, 6.804], [6.649, 6.879, 11.78], [9.117, 12.705, 7.728], [13.885, 11.715, 5.916], [12.468, 14.279, 11.912]], "Te": [[3.376, 11.745, 12.312], [14.402, 10.791, 12.995], [0.716, 12.64, 0.4], [6.056, 10.946, 9.585], [11.582, 8.644, 10.228], [12.17, 5.859, 8.557], [11.436, 3.275, 14.008], [2.847, 11.046, 3.924], [3.905, 4.979, 4.848], [2.312, 8.362, 5.95], [11.099, 12.333, 11.005], [2.785, 0.947, 5.899], [2.656, 3.117, 12.044], [12.912, 9.912, 3.085], [11.904, 10.126, 13.865], [7.573, 11.991, 4.194]]}}, "run_times": ["melt and quench on a learned NEP in LAMMPS, and an anneal on PET-MAD-S 1.6, 6 runs (98 to 102 atoms): 1,117 to 1,176 s each on 4 vCPUs (AMD EPYC).", "r²SCAN+rVV10 relaxation in VASP, 6 runs (98 to 102 atoms): 499 to 1,774 s each on 16 vCPUs (AMD EPYC).", "r²SCAN response to a field in VASP, 4 runs (98 to 102 atoms): 2,394 to 2,899 s each on 16 vCPUs (AMD EPYC).", "r²SCAN+rVV10 force constants in VASP, 4 runs (98 to 102 atoms): 573 to 830 s each on 16 vCPUs (AMD EPYC).", "r²SCAN+rVV10 elastic constants in VASP, 6 runs (98 to 102 atoms): 970 to 3,338 s each on 16 vCPUs (AMD EPYC, Intel Xeon).", "HSE06 levels in VASP, 4 runs (98 to 102 atoms): 164 to 298 s each on 16 vCPUs (AMD EPYC).", "r²SCAN optical spectrum in VASP, 4 runs (98 to 102 atoms): 467 to 1,035 s each on 16 vCPUs (AMD EPYC, Intel Xeon)."]}